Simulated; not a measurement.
{"film": "amorphous InGaZnO₄ (cooled at 3 K/ps)", "defect": "an oxygen vacancy", "method": "Plane-wave PAW DFT in VASP 6.6.1, with the potentials In_d, Ga_d_GW, Zn, O and H, at 450 eV, in a periodic amorphous cell of about 72 metal atoms, made self-consistent at the one k-point (¼, ¼, ¼). Each run begins with a rough one in PBEsol, which in a charged cell gives a BRMIX warning, as it starts from neutral atoms. Every run is a single point at a structure that r²SCAN relaxed in our DFT code, in a cell that a learned potential had quenched. A defect's structure is a minimum from a search about one site. It needn't be the lowest there, nor its charge the stable one. The cell has one defect for about 100 O, and a uniform background cancels any charge. Its O are matched to the perfect film's by the least movement, which also names any vacant site, and a distance from the defect is from the nearest of that site and its H. The O K edge is the absorption of X-rays by one O's 1s electron, in the dipole approximation, as the mean of three polarisations. The cell is made self-consistent, without spin, with a whole 1s electron or half of one taken from that O and from the cell, in the meta-GGA r²SCAN or LAK. With that density held, the empty levels are found at four special k-points. A line's energy is its level, plus the cost in total energy of the whole hole in the same functional, plus one constant for each method, which puts crystalline ZnO's highest peak at 537.6 eV, the median of seven published spectra, which span 1.1 eV. Lines are Gaussians, 1 eV wide at half height, and there are no vibrations or excitations of a second electron. Everything is for 528 to 548 eV. The edge is where the cross-section first reaches 0.25 Mb, the mean energy is weighted by it, and a peak is a maximum that stands out by 3% of the highest. An initial-state shift is the depth of r²SCAN's 1s level with no hole, less the mean in the perfect cell. For that, the levels of the half of the atoms that lie furthest from the defect are aligned with the perfect cell's. The O is the hydroxyl's, or at a vacancy the one within 4 Å whose level the vacancy changes most, up or down. It's compared with the O at the same site of the perfect film. A film's spectrum would be the mean over all its O. The initial-state shifts aren't corrected for the charged defect's periodic images or background. In, Ga and Zn count as bonded to O within 2.65, 2.35 and 2.5 Å, and to H within 2.45, 2.2 and 2.25, and H to O within 1.3.", "film's_making": "The film is modelled by 8 cubic, periodic and stoichiometric cells of 168 atoms, with no surface and no hydrogen of their own. A learned potential cooled each from a melt, at 3 K/ps from 1,900 to 700 K, at no pressure. r²SCAN relaxed the cells to zero pressure, though a cube keeps a shear stress of about 1 GPa, and aged them: it put a vacancy (neutral, and +2) or a proton at each O, or a hydride beside each metal atom, relaxed, undid that and relaxed again, and kept any form that was over 0.04 eV lower with no O–O or metal–metal bond. A wider search can still find lower ones. A sputtered or ALD film isn't made so, and its structure may differ.", "known_errors": "At three sites in r²SCAN with a whole hole, a 3×3×3 mesh in place of the four k-points changed the cross-section by 1% on average, and moved the edge and peaks by at most 0.1 eV, though a faint peak can come or go. No larger cell was tried, and no second code has repeated a spectrum.", "lab_check": "Six measured peaks of crystalline β-Ga₂O₃, In₂O₃ and Mg(OH)₂ were compared with our nearest ones. On the scale that we had fixed beforehand, from the highest peaks of ZnO and MgO, r²SCAN's with a whole hole were 1.0 eV off on average, or 30% of the peaks' spacing, which misses our bar of 15%. That matched different peaks of MgO, so after seeing the spectra we set the scale here on ZnO alone. On it the miss is 0.5 eV (15%) with a whole hole in either functional, which is no fresh test. Half a hole does as well on the oxides, but gives no separate first peak in the hydroxide. The heights weren't checked, and we found no measured spectrum of a film like these or of a defect.", "series": "O K edges: oxygen vacancies in amorphous InGaZnO₄ (cooled at 3 K/ps)", "cell": {"name": "cell 3, site 85", "atoms_with_no_defect": "In24 Ga24 Zn24 O96", "side_Å": 12.85, "film's_density_g/cm³": 5.88}, "charge": "+2", "metals_about_the_vacant_site_in_the_perfect_film": "Ga2Zn2", "atoms_within_4_Å_of_the_defect_or_described_below,_by_their_numbers_in_this_cell,_xyz_in_Å": "the vacant site: 0.00 0.00 0.00; O 101: 0.40 1.15 1.51; Ga 46: 1.50 1.52 0.12; Zn 64: -0.51 0.14 -2.09; O 118: 1.23 1.08 -1.62; Zn 52: -0.17 -2.29 -0.31; Ga 42: 0.30 -0.53 2.25; O 159: 0.89 -1.98 1.29; O 109: -1.62 -1.41 -1.40; O 100: -1.53 -0.44 2.39; O 88: 3.07 0.53 0.33; O 94: 1.50 -2.44 -1.32; O 150: -1.17 2.00 -2.29; In 6: -1.74 1.65 2.46; O 119: -1.97 2.83 0.85; O 98: 1.31 3.33 -0.10; O 115: -3.57 0.45 -0.11; In 13: 2.97 -2.04 0.13; O 104: 0.51 -0.55 -3.58; Ga 47: -3.40 -1.19 -0.90; In 16: -2.80 2.32 -0.96; O 126: 1.69 -0.34 3.46; In 3: 0.72 3.14 -2.30", "about_this_form": ["A wider search in r²SCAN has since found a lower form at this site and charge."], "O": "atom 118", "is": "the most changed O within 4 Å", "neighbours_(and_how_many_O_each_metal_has)": "Ga at 1.82 Å (4 O), Zn at 1.98 Å (5 O), Zn at 2.03 Å (4 O), In at 2.24 Å (6 O)", "from_the_defect_Å": 2.3, "in_the_perfect_film": "Ga at 1.86 Å (5 O), Zn at 1.88 Å (5 O), In at 2.10 Å (6 O), Zn at 2.15 Å (5 O)", "moved_from_there_Å": 0.44, "initial-state_shift_in_r²SCAN_eV": 0.03, "of_which_the_change_from_the_perfect_film_eV": 0.95, "absorption_in_the_perfect_film": {"cross-section_in_Mb_at_every_0.5_eV_from_528_eV": {"r²SCAN, whole hole": "0.00 0.00 0.00 0.00 0.01 0.02 0.06 0.13 0.21 0.28 0.35 0.50 0.76 0.90 0.75 0.62 0.62 0.63 0.59 0.60 0.70 0.78 0.81 0.79 0.79 0.87 0.97 0.96 0.85 0.70 0.58 0.54 0.49 0.42 0.37 0.35 0.36 0.35 0.32 0.30 0.30", "r²SCAN, half a hole": "0.00 0.00 0.00 0.01 0.02 0.05 0.11 0.18 0.23 0.27 0.34 0.51 0.74 0.80 0.72 0.65 0.64 0.63 0.63 0.66 0.68 0.75 0.87 0.89 0.85 0.90 1.02 1.16 1.18 0.98 0.82 0.75 0.66 0.56 0.50 0.50 0.47 0.43 0.39 0.38 0.36", "LAK, whole hole": "0.00 0.00 0.00 0.00 0.01 0.03 0.07 0.14 0.21 0.27 0.35 0.53 0.77 0.84 0.69 0.60 0.59 0.59 0.56 0.59 0.67 0.74 0.78 0.76 0.74 0.81 0.91 0.93 0.84 0.70 0.59 0.54 0.48 0.42 0.37 0.36 0.36 0.33 0.30 0.29 0.30"}, "peaks_in_eV_(and_Mb)": {"r²SCAN, whole hole": "534.4 (0.90), 539.1 (0.81), 541.2 (0.98)", "r²SCAN, half a hole": "534.4 (0.80), 539.3 (0.90), 541.8 (1.20)", "LAK, whole hole": "534.3 (0.85), 539.0 (0.78), 541.3 (0.94)"}, "edge_eV": {"r²SCAN, whole hole": 532.24, "r²SCAN, half a hole": 532.27, "LAK, whole hole": 532.31}, "mean_energy_eV": {"r²SCAN, whole hole": 539.42, "r²SCAN, half a hole": 539.82, "LAK, whole hole": 539.42}}, "absorption_with_the_defect": {"cross-section_in_Mb_at_every_0.5_eV_from_528_eV": {"r²SCAN, whole hole": "0.00 0.00 0.00 0.00 0.00 0.00 0.02 0.09 0.23 0.43 0.60 0.69 0.73 0.91 0.99 0.84 0.76 0.71 0.63 0.62 0.62 0.58 0.56 0.56 0.64 0.77 0.79 0.72 0.68 0.65 0.62 0.55 0.48 0.44 0.41 0.40 0.38 0.33 0.30 0.30 0.31", "r²SCAN, half a hole": "0.00 0.00 0.00 0.00 0.00 0.02 0.06 0.15 0.27 0.40 0.52 0.58 0.71 0.94 0.98 0.87 0.84 0.82 0.79 0.78 0.73 0.67 0.60 0.56 0.67 0.83 0.92 0.91 0.88 0.86 0.80 0.68 0.63 0.59 0.56 0.50 0.44 0.39 0.37 0.37 0.36", "LAK, whole hole": "0.00 0.00 0.00 0.00 0.00 0.01 0.03 0.11 0.28 0.46 0.61 0.66 0.74 0.93 0.94 0.77 0.72 0.67 0.60 0.60 0.59 0.53 0.51 0.52 0.61 0.75 0.77 0.70 0.67 0.64 0.60 0.53 0.46 0.43 0.41 0.40 0.37 0.32 0.29 0.30 0.31"}, "peaks_in_eV_(and_Mb)": {"r²SCAN, whole hole": "534.9 (1.00), 540.8 (0.80)", "r²SCAN, half a hole": "534.8 (1.00), 541.1 (0.92)", "LAK, whole hole": "534.7 (0.97), 540.8 (0.78)"}, "edge_eV": {"r²SCAN, whole hole": 532.04, "r²SCAN, half a hole": 531.91, "LAK, whole hole": 531.92}, "mean_energy_eV": {"r²SCAN, whole hole": 539.09, "r²SCAN, half a hole": 539.42, "LAK, whole hole": 539.05}}, "change_from_the_perfect_film_eV": {"edge": {"r²SCAN, whole hole": -0.2, "r²SCAN, half a hole": -0.37, "LAK, whole hole": -0.39}, "mean energy": {"r²SCAN, whole hole": -0.32, "r²SCAN, half a hole": -0.39, "LAK, whole hole": -0.36}}, "run_times": ["r²SCAN ground state, with core levels and field gradients, in VASP, 2 runs (167 to 168 atoms): 751 to 847 s each on 16 vCPUs (AMD EPYC).", "r²SCAN single point with a core hole, and its absorption at that density, in VASP, 2 runs (167 to 168 atoms): 1,922 to 2,425 s each on 16 vCPUs (AMD EPYC, Intel Xeon).", "r²SCAN single point with half a core hole, and its absorption at that density, in VASP, 2 runs (167 to 168 atoms): 1,788 to 2,279 s each on 16 vCPUs (AMD EPYC).", "LAK single point with a core hole, and its absorption at that density, in VASP, 2 runs (167 to 168 atoms): 2,197 to 2,809 s each on 16 vCPUs (AMD EPYC).", "LAK ground state, with core levels and field gradients, in VASP, 2 runs (167 to 168 atoms): 632 to 971 s each on 16 vCPUs (AMD EPYC, Intel Xeon)."]}